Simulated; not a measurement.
{"material": "amorphous SiO₂/largely crystalline HfO₂ with an oxide layer of 50% Gd and 50% Zr", "family": "dipole layers between amorphous silica and largely crystalline hafnia", "design": {"dopant": "Gd", "codopant": "Zr", "share": 50}, "added_cations_1e14_per_cm2": {"Gd": 3.63, "Zr": 3.63}, "method": "Learned potentials made this structure. NEP89 quenched the two films, and PET-MAD relaxed them, and then, with every mass set to 25 u, melted the middle of the stack at 5000 K, held it at 3200 K for 4.5 ps, cooled it to 1400 K in 9 ps and then to 100 K, and relaxed it. r²SCAN in VASP at 420 eV (PAW, Γ point, dipole correction) then relaxed it for up to 12 steps, towards 0.12 eV/Å. Atoms tagged 0 stayed where the potentials put them, and those tagged 2 moved as one body. A threshold shift is the vacuum step of a blank, which is the same stack with a layer of HfO₂, less this stack's. The learned potential is poor for open 4f shells, so it melted Y in place of Gd, and only the DFT relaxation tells the two apart. There Gd is trivalent, with its 4f electrons held in the core, so their levels are left out of the gap. Our DFT code has no PAW file of Eu, Gd or Yb with 4f in the core, so VASP calculated these cells. The undoped ones are our DFT code's.", "check_against_measurements": "This method missed its check: for six elements, differences between mean shifts were 0.32 V off, where 0.25 was allowed and predicting no change gives 0.44. That supports a large change's direction, and not its size. The other quantities are unchecked. Measured with Gd alone, in other stacks: about −0.35 V from a cap of unknown dose, though +0.11 V without the gate's silicon overlayer (Caraveo-Frescas et al., Applied Physics Letters, 2012). No measured shift was compared for Zr.", "limits": "There is no silicon channel, gate metal or fixed charge, and the layer was put at the interface by hand. The potentials have no explicit long-range electrostatics. PET-MAD's energies favour large dipoles more than r²SCAN's do, so it probably exaggerates differences between layers. The slab's free faces can set its gap. The melt's height is fixed by an assumed volume for each oxide, which the added thickness mostly repeats.", "note": "This is one small glass. Its step scatters from glass to glass by 0.6 to 1.2 V, depending on the layer, so only the mean of many is a prediction. A state's shares are of its weight inside VASP's PAW spheres, and another division would give other shares.", "zero_of_the_shifts": "The blank only adds HfO₂ to HfO₂, which should shift nothing, yet its vacuum step lies 0.26 ± 0.05 V from that of the stack with no layer, for an unknown cause. So the zero of these shifts is unsure by about that much, and those from the blank were mostly more negative than the measured ones. This layer's mean shift is negative from the blank and positive from the stack with no layer, so the calculation doesn't show which way it moves a threshold.", "threshold_shift_of_all_cells_V": {"mean": -0.202, "standard_error": 0.063, "cells": 128, "mean_from_the_stack_with_no_layer": 0.063}, "r2SCAN": {"vacuum_step_hafnia_less_silica_eV": -1.046, "slab_gap_eV": 4.24, "highest_filled_state_shares": {"Si": 0.0, "O": 0.95, "Hf": 0.05, "Gd": 0.0, "Zr": 0.0}, "lowest_empty_state_shares": {"Si": 0.0, "O": 0.18, "Hf": 0.49, "Gd": 0.04, "Zr": 0.28}, "threshold_shift_V": -0.975, "largest_force_left_eV_per_angstrom": 0.216, "dopants": {"Gd": {"effective_coordination_number": 4.92, "oxygen_bond_angstrom": 2.255, "share_of_its_oxygens_on_Si": 0.24, "share_of_its_oxygens_on_Hf": 0.59}, "Zr": {"effective_coordination_number": 4.95, "oxygen_bond_angstrom": 2.056, "share_of_its_oxygens_on_Si": 0.31, "share_of_its_oxygens_on_Hf": 0.5}}, "Si_O_Si_bridges": 44, "oxygens_on_one_Si": 8, "O_O_bonds": 0}, "structure_from_the_learned_potentials": {"cell_angstrom": [10.5, 10.5, 29.0], "elements": "Si O O Si O O Si O O O O O O O O O O O Si Si O Si O O O O Si Si O O Si O O Si Si O Si O Si Si O O O O Si Si O O O O O O O Si Si O O O Si Si Si O O Si O O O Si O O O Si O Hf Hf O Hf O O O Hf O O Hf O O O O O O Hf Hf Hf O O O O Hf O Hf Hf O O Hf Hf O O Hf O Hf Hf O Hf O Hf O Hf O O O O O Hf O O Hf O O O Hf O O O O O O O O O O O Hf O Hf Gd Zr O O Zr Gd O O O O O O O O Zr O Gd O O Gd O Zr", "tags": "1101100101110010011011110110010001000101000001111001001000110110100010101112221221122122211212112222111212211222211211112211221211212112212211121111111111111111111111", "positions_angstrom": [[4.243, 9.701, 11.419], [3.436, 6.696, 9.669], [6.627, 9.704, 5.3], [9.632, 0.805, 13.409], [8.566, 5.765, 14.518], [6.718, 4.893, 7.494], [4.509, 2.993, 8.207], [5.87, 2.975, 9.115], [7.6, 8.615, 7.592], [0.036, 9.572, 10.397], [4.856, 6.556, 11.772], [8.014, 9.972, 9.811], [5.556, 5.339, 5.156], [1.045, 4.351, 5.817], [4.294, 9.905, 9.798], [8.348, 3.036, 8.157], [1.243, 9.675, 5.431], [7.723, 4.822, 9.927], [0.577, 6.763, 11.776], [0.204, 8.68, 6.207], [5.661, 9.049, 11.99], [6.15, 7.559, 11.564], [3.138, 8.513, 11.618], [7.897, 4.362, 12.379], [4.457, 6.346, 7.276], [9.111, 9.97, 14.248], [3.337, 6.957, 11.244], [7.862, 9.688, 6.377], [9.864, 2.401, 6.12], [9.858, 3.442, 10.518], [4.021, 10.445, 8.316], [7.293, 3.114, 5.709], [2.915, 6.08, 5.183], [0.44, 2.561, 9.65], [3.371, 5.82, 8.339], [4.822, 3.277, 6.627], [7.117, 3.914, 8.737], [9.122, 7.605, 9.347], [1.555, 5.878, 6.073], [8.869, 4.561, 11.055], [3.652, 4.265, 8.756], [3.831, 10.454, 5.196], [1.917, 5.953, 7.654], [3.85, 1.557, 8.406], [6.113, 4.17, 6.155], [9.37, 0.193, 10.378], [6.623, 7.681, 10.016], [9.896, 5.709, 11.506], [3.907, 0.471, 12.27], [1.891, 1.73, 6.049], [5.171, 9.845, 7.335], [9.996, 1.261, 9.348], [8.015, 0.734, 6.865], [0.844, 2.901, 6.554], [7.399, 5.535, 13.368], [9.223, 9.119, 5.699], [2.683, 10.059, 7.481], [0.941, 3.118, 8.167], [0.067, 8.345, 9.351], [7.77, 8.481, 9.183], [2.395, 0.167, 5.994], [2.149, 6.164, 12.093], [10.486, 7.618, 13.018], [8.362, 2.306, 6.686], [0.958, 7.325, 10.258], [4.749, 7.971, 5.277], [0.517, 7.113, 5.816], [4.431, 6.442, 5.662], [7.356, 7.017, 12.558], [0.293, 8.938, 7.814], [9.077, 0.707, 11.87], [5.069, 9.499, 5.736], [1.398, 5.189, 14.994], [6.436, 2.109, 19.636], [9.162, 0.312, 18.656], [3.71, 9.109, 22.024], [4.827, 7.36, 22.313], [6.192, 0.357, 23.785], [2.335, 7.347, 19.978], [3.708, 5.614, 22.025], [4.825, 0.359, 22.31], [7.936, 9.196, 18.089], [5.197, 2.154, 18.04], [7.49, 9.103, 23.414], [3.71, 2.111, 22.023], [10.312, 7.308, 20.055], [8.96, 5.606, 22.025], [6.236, 2.103, 21.827], [8.635, 0.353, 23.836], [7.836, 5.921, 17.698], [9.164, 7.506, 18.336], [2.242, 9.107, 23.418], [1.271, 5.633, 19.709], [3.386, 3.861, 23.837], [9.851, 7.45, 16.16], [5.126, 3.834, 20.143], [8.634, 3.852, 23.834], [4.824, 3.862, 22.311], [8.639, 7.355, 23.842], [7.487, 2.102, 23.411], [3.759, 0.377, 18.406], [5.344, 5.517, 18.108], [1.68, 2.33, 10.627], [2.239, 2.109, 23.413], [4.739, 2.246, 15.755], [0.943, 3.86, 23.787], [8.961, 9.103, 22.024], [1.326, 9.094, 19.72], [6.484, 3.643, 15.871], [10.079, 7.355, 22.316], [10.075, 3.854, 22.311], [0.99, 9.098, 21.834], [7.49, 5.604, 23.414], [10.357, 0.331, 20.251], [6.511, 9.119, 19.682], [3.391, 7.362, 23.844], [1.329, 2.112, 19.776], [7.694, 7.377, 19.824], [3.955, 0.466, 16.287], [5.096, 0.386, 20.082], [6.238, 9.101, 21.829], [6.198, 7.355, 23.787], [3.792, 3.896, 18.503], [2.372, 3.881, 20.046], [6.193, 3.858, 23.785], [2.239, 5.61, 23.417], [2.689, 2.152, 18.226], [0.986, 2.103, 21.829], [7.621, 3.877, 19.65], [9.237, 3.719, 18.449], [6.237, 5.605, 21.829], [2.378, 0.365, 19.995], [0.987, 5.603, 21.831], [10.349, 3.892, 20.148], [10.398, 2.018, 18.331], [3.385, 0.361, 23.835], [8.959, 2.102, 22.021], [5.29, 9.246, 18.034], [0.948, 7.354, 23.792], [0.944, 0.359, 23.786], [7.626, 0.405, 19.977], [6.554, 5.684, 19.693], [5.19, 7.374, 20.114], [10.075, 0.354, 22.311], [5.584, 9.373, 15.891], [7.882, 2.303, 15.783], [7.959, 1.929, 17.902], [3.765, 2.942, 14.088], [8.994, 8.031, 14.431], [3.831, 7.34, 18.291], [8.879, 2.049, 14.119], [3.933, 3.992, 16.435], [7.149, 7.847, 15.433], [10.388, 5.53, 18.052], [4.64, 7.057, 16.04], [2.605, 5.528, 18.159], [9.352, 3.711, 16.397], [10.416, 9.209, 18.252], [10.25, 5.434, 15.885], [0.714, 0.974, 13.447], [2.389, 1.867, 12.581], [2.658, 9.195, 18.141], [6.398, 0.942, 15.479], [3.502, 5.081, 14.659], [5.98, 5.43, 14.135], [6.358, 5.945, 16.185]]}, "structure_after_r2SCAN": {"cell_angstrom": [10.5, 10.5, 29.0], "elements": "Si O O Si O O Si O O O O O O O O O O O Si Si O Si O O O O Si Si O O Si O O Si Si O Si O Si Si O O O O Si Si O O O O O O O Si Si O O O Si Si Si O O Si O O O Si O O O Si O Hf Hf O Hf O O O Hf O O Hf O O O O O O Hf Hf Hf O O O O Hf O Hf Hf O O Hf Hf O O Hf O Hf Hf O Hf O Hf O Hf O O O O O Hf O O Hf O O O Hf O O O O O O O O O O O Hf O Hf Gd Zr O O Zr Gd O O O O O O O O Zr O Gd O O Gd O Zr", "tags": "1101100101110010011011110110010001000101000001111001001000110110100010101112221221122122211212112222111212211222211211112211221211212112212211121111111111111111111111", "positions_angstrom": [[4.272, 9.76, 11.419], [3.468, 6.76, 9.62], [6.627, 9.704, 5.3], [9.742, 0.926, 13.269], [8.62, 5.942, 14.35], [6.718, 4.893, 7.494], [4.509, 2.993, 8.207], [5.867, 2.983, 9.12], [7.6, 8.615, 7.592], [0.032, 9.564, 10.39], [4.835, 6.62, 11.74], [8.021, 9.979, 9.795], [5.556, 5.339, 5.156], [1.045, 4.351, 5.817], [4.308, 9.933, 9.801], [8.348, 3.036, 8.157], [1.243, 9.675, 5.431], [7.753, 4.839, 9.899], [0.608, 6.769, 11.708], [0.204, 8.68, 6.207], [5.681, 9.077, 11.978], [6.144, 7.597, 11.484], [3.144, 8.586, 11.603], [7.948, 4.381, 12.328], [4.457, 6.346, 7.276], [9.094, 10.164, 14.113], [3.336, 7.043, 11.179], [7.862, 9.688, 6.377], [9.864, 2.401, 6.12], [9.843, 3.373, 10.482], [4.021, 10.445, 8.316], [7.293, 3.114, 5.709], [2.915, 6.08, 5.183], [0.451, 2.536, 9.616], [3.371, 5.82, 8.339], [4.822, 3.277, 6.627], [7.117, 3.914, 8.737], [9.11, 7.606, 9.371], [1.555, 5.878, 6.073], [8.916, 4.542, 11.005], [3.652, 4.265, 8.756], [3.831, 10.454, 5.196], [1.917, 5.953, 7.654], [3.85, 1.557, 8.406], [6.113, 4.17, 6.155], [9.391, 0.21, 10.313], [6.546, 7.728, 9.923], [9.99, 5.654, 11.449], [4.003, 0.531, 12.293], [1.891, 1.73, 6.049], [5.171, 9.845, 7.335], [10.046, 1.224, 9.248], [8.015, 0.734, 6.865], [0.844, 2.901, 6.554], [7.482, 5.637, 13.221], [9.223, 9.119, 5.699], [2.683, 10.059, 7.481], [0.941, 3.118, 8.167], [0.061, 8.343, 9.338], [7.764, 8.49, 9.172], [2.395, 0.167, 5.994], [2.194, 6.211, 12.033], [10.516, 7.679, 12.892], [8.362, 2.306, 6.686], [0.993, 7.322, 10.192], [4.749, 7.971, 5.277], [0.517, 7.113, 5.816], [4.431, 6.442, 5.662], [7.434, 7.064, 12.336], [0.293, 8.938, 7.814], [9.12, 0.824, 11.758], [5.069, 9.499, 5.736], [1.474, 5.364, 14.705], [6.527, 2.403, 19.291], [9.247, 0.598, 18.35], [3.829, 9.422, 21.641], [4.946, 7.674, 21.929], [6.311, 0.671, 23.402], [2.402, 7.658, 19.585], [3.827, 5.927, 21.641], [4.944, 0.673, 21.927], [8.025, 9.491, 17.773], [5.289, 2.457, 17.697], [7.61, 9.416, 23.03], [3.829, 2.425, 21.639], [10.404, 7.601, 19.71], [9.079, 5.92, 21.641], [6.355, 2.417, 21.443], [8.754, 0.667, 23.452], [7.901, 6.183, 17.44], [9.239, 7.804, 18.032], [2.361, 9.421, 23.034], [1.367, 5.929, 19.35], [3.505, 4.175, 23.453], [9.905, 7.687, 15.922], [5.219, 4.122, 19.786], [8.754, 4.165, 23.451], [4.943, 4.176, 21.927], [8.758, 7.669, 23.458], [7.606, 2.416, 23.028], [3.85, 0.691, 18.035], [5.413, 5.804, 17.808], [1.718, 2.34, 10.557], [2.358, 2.423, 23.029], [4.885, 2.569, 15.468], [1.062, 4.173, 23.403], [9.08, 9.416, 21.64], [1.425, 9.419, 19.348], [6.657, 3.91, 15.638], [10.198, 7.668, 21.933], [10.194, 4.168, 21.928], [1.109, 9.412, 21.45], [7.609, 5.917, 23.03], [10.485, 0.63, 19.891], [6.59, 9.428, 19.309], [3.51, 7.675, 23.46], [1.439, 2.42, 19.404], [7.778, 7.692, 19.496], [4.041, 0.816, 15.932], [5.2, 0.691, 19.705], [6.357, 9.415, 21.446], [6.317, 7.669, 23.403], [3.885, 4.197, 18.161], [2.473, 4.185, 19.686], [6.312, 4.171, 23.401], [2.358, 5.924, 23.033], [2.782, 2.472, 17.851], [1.105, 2.417, 21.445], [7.7, 4.167, 19.317], [9.317, 4.007, 18.157], [6.356, 5.918, 21.445], [2.488, 0.688, 19.618], [1.106, 5.917, 21.447], [10.46, 4.187, 19.804], [10.472, 2.309, 18.011], [3.504, 0.674, 23.452], [9.078, 2.416, 21.637], [5.381, 9.582, 17.639], [1.067, 7.668, 23.408], [1.063, 0.673, 23.403], [7.724, 0.699, 19.653], [6.663, 5.995, 19.351], [5.292, 7.699, 19.738], [10.194, 0.667, 21.928], [5.601, 9.659, 15.448], [8.018, 2.532, 15.517], [8.035, 2.2, 17.612], [3.895, 3.218, 13.818], [8.998, 8.218, 14.236], [3.894, 7.655, 17.901], [9.147, 2.274, 13.928], [4.128, 4.338, 16.109], [7.182, 8.042, 15.17], [10.457, 5.792, 17.756], [4.67, 7.284, 15.663], [2.67, 5.796, 17.795], [9.458, 3.964, 16.126], [10.488, 9.498, 17.924], [10.36, 5.672, 15.624], [0.833, 0.917, 13.312], [2.473, 1.997, 12.529], [2.729, 9.543, 17.768], [6.5, 1.243, 15.13], [3.6, 5.415, 14.302], [6.037, 5.591, 13.915], [6.39, 6.143, 15.938]]}, "run_times": ["melt and quench of 2 cells with the learned potential PET-MAD, 64 runs (166 atoms): 2,068 to 4,930 s each on 4 vCPUs (AMD EPYC, Intel Xeon).", "r²SCAN relaxation in VASP, 128 runs (166 atoms): 1,004 to 11,550 s each on 16 vCPUs (AMD EPYC, Intel Xeon).", "HSE06 single point in VASP, 4 runs (166 atoms): 1,607 to 2,056 s each on 16 vCPUs (AMD EPYC, Intel Xeon)."]}